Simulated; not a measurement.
{"formula": "BaRhZn2", "space_group": "R-3m", "property": "optical response and colour of a metal", "method": {"name": "r²SCAN", "program": "dft", "known_error": "In our tests on 21 metals, its reflectance near 633 nm missed the measured one by 4 percentage points in the median, but by 19 to 28 in copper, TiN and AuAl₂, and in an earlier test by 38 in VN."}, "notes": ["The spectrum is that of independent particles, without local fields or spin–orbit coupling. The free electrons' damping isn't calculated, but taken as 0.1 eV. The transitions between bands are smeared by 0.1 eV, and their lifetimes, which would smooth peaks and dips, are left out.", "A reflectance is a flat surface's at normal incidence, and the colour is that of its mirror reflection in daylight. They and ε are means over polarisations. The film is free-standing and has that mean ε, and the sunlight is AM1.5G. The sphere is far smaller than the wavelength, and a value for a range is a mean over photon energy. The dip is the lowest clear local minimum from 390 to 750 nm, and its place is only rough.", "The lowest plasmon is taken as the first energy at which ε₁ rises through zero with an ε₂ under 2, or under 5 if that zero is sharp. The strongest peak of energy loss can lie far higher. Over 8 eV ε₁ often grazes zero, so the plasmon can be many eV wide, and another zero could have counted. Its energy hasn't been tested against measurement."], "values": {"unscreened_plasma_energy_of_free_electrons_eV": 4.17, "least_unscreened_plasma_energy_over_polarisations_eV": 2.1, "polarisation_of_plasmon_and_onset": "across c", "lowest_plasmon_eV": 9.62, "interband_onset_eV": null, "reflectance_percent": {"450 nm": 57, "550 nm": 53, "633 nm": 57, "650 nm": 57}, "permittivity_at_633_nm": {"ε1": -6.1, "ε2": 14}, "dip_in_reflectance": {"wavelength_nm": 540, "reflectance_percent": 53}, "interband_ε2": {"0.5 eV": 43, "0.75 eV": 30, "1 eV": 22, "1.25 eV": 24, "1.5 eV": 19, "2 eV": 14, "3 eV": 5.8, "5 eV": 4.5}, "plasmonic_quality_−ε1/ε2_at_633_nm": 0.42, "colour_CIELAB": {"L*": 79, "a*": 3, "b*": -3, "C*": 4}, "sunlight_absorbed_by_an_opaque_piece_percent": 41, "daylight_through_a_10_nm_film_percent": 33, "width_of_hyperbolic_range_eV": 0.0, "absorption_of_a_small_sphere_in_water_um2_per_um3": {"400 to 700 nm": 22, "700 to 1350 nm": 5.5}, "mean_interband_ε2_from_800_to_2500_nm": 26}, "structure": {"cell": {"a": 4.351, "c": 17.174}, "sites": [["Ba", "3a", 0, 0, 0], ["Rh", "3b", 0, 0, 0.5], ["Zn", "6c", 0, 0, 0.192]], "relaxed_in": "r²SCAN", "starting_structure": "a calculated one from the Alexandria database"}, "ground_state": {"method": "r²SCAN", "program": "dft", "energy_above_hull_meV_per_atom": 23, "magnetic_order": "none"}, "notes_on_the_results": {"notes": ["The free electrons' plasma energy is 4.17 eV (4.9 across c and 2.1 along c). The plasmon is given for light polarised across c, where the crystal conducts best. That polarisation's ε₁ first rises through zero at 6.01 eV, but with an ε₂ of 2.3 that is too damped to count as a plasmon. With such a loss a zero counts only if its width is under a fifth of its energy, and this one's width is 2.16 eV. The lowest zero that is sharp, or has little loss, is the plasmon at 9.62 eV.", "Up to 8 eV, the mean ε₂ of the transitions between bands has a local peak of 4.5 at 5.0 eV. For light polarised across c, the ε₂ of the transitions between bands is already over 1 at 0.3 eV, the lowest energy that is looked at, so no onset is given. A clear window, in which it stays under 1 just above the plasmon, is looked for only where the plasmon lies under 5 eV.", "At 633 nm, by axis, ε is −10 + 16i across c and 2.0 + 11i along c. Depending on the polarisation, it reflects 65% across c and 41% along c, a contrast of 24 points.", "Between 0.5 and 5 eV, a small sphere of it in water absorbs with its most prominent peak at 3.91 eV, where its cross-section for each volume is 93 μm² per μm³ and ε is −2.4 + 3.0i for the polarisation that absorbs most. The sphere's plasmon needs ε₁ near −3.5 and a small ε₂.", "From 3.10 eV to 6.00 eV, ε₁ is negative for one polarisation and positive for another, and that is the widest of several such stretches. But to count as hyperbolic it has to be larger in size than ε₂ in both, and no such range is 0.05 eV wide. Within that stretch it comes nearest at 4.01 eV, where ε is −1.9 + 2.8i across c and 2.5 + 3.5i along c.", "The remaining notes are on the crystal's structure and ground state.", "Another structure of this formula, one from Alexandria in space group Cmcm, lies 11 meV per atom below the crystal."]}, "run_times": {"this_property": ["r²SCAN single point with independent-particle optics (4 atoms, 700 k-points, 175-point k-mesh for the optics, 64 bands, k·p interpolation between the k-points): 36 s on 4 vCPUs (AMD EPYC)."]}}